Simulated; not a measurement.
{"formula": "YCoZn4", "space_group": "Pmma", "property": "relaxed structure and formation energy", "method": {"name": "r²SCAN", "program": "dft", "known_error": "On magnetic metals in our tests, it missed measured formation enthalpies by 0.08 eV per atom and volumes by 2% on average. Its competing phases and elements may have used any of our builds. Put on one zero, their energies agreed within 0.13 meV per atom in nine of ten, but about one magnetic run in fifty ended in another state."}, "notes": ["A learned potential took the relaxation's first steps, and DFT finished it. No distortion of lower symmetry was looked for, except any that an order of spins or orbitals brings, so the crystal may be unstable against one.", "The hull is built from a list of measured and predicted phases of these elements, in the same method. Most of those were relaxed by a learned potential and then loosely by DFT, which in a few left the potential's cell as it was.", "In our tests the cohesive energies of 22 transition metals missed by 0.4 eV per atom on average, and a compound carries its elements' errors in proportion.", "The states at the Fermi level are averaged over about 0.1 eV.", "A label such as Zn1 counts that element's sites, in the structure's order.", "The formation energy is relative to hcp Y (ferromagnetic in r²SCAN, unlike the real metal; the moments lower that metal by about 40 meV per Y atom), ferromagnetic fcc Co (lower in r²SCAN than its usual form) and hcp Zn.", "Our list of phases has no other structure of this formula, so none was compared.", "r²SCAN puts the magnetic metals Cr, Fe and Co too low in energy beside many of their compounds, so one that has been made can seem unstable, most of all where that element is among its competing phases. In our tests, the formation energies of CoSb, Co₂P, Zr₂Co, HfCo₂, FeGe, FeSi and Cr₃Si lay about 0.1 to 0.2 eV per atom above measured ones, but those of Pt's alloys with Cr or Fe (CrPt₃, FePt, FePt₃ and Fe₃Pt) lay about as far below."], "caution": "Some of these results are doubtful; see the notes after them.", "values": {"formation_energy_eV_per_atom": -0.208, "energy_above_hull_meV_per_atom": 100, "cohesive_energy_eV_per_atom": 2.66, "band_gap_eV": 0.0, "states_at_fermi_level_per_eV_per_atom": 0.47, "unenhanced_sommerfeld_coefficient_mJ_per_K2_per_mol_of_atoms": 1.11, "density_g_per_cm3": 6.99, "volume_Å3_per_atom": 16.22, "magnetic_order": "antiferromagnetic", "kind_of_order_is_decided_in_this_method": true, "net_moment_μB_per_formula_unit": 0.0, "dimensions_of_bonding": 3, "is_polar": false, "nearest_neighbours_Å": {"Co–Zn": 2.34, "Y–Co": 2.66}, "neighbours": {"Y": "1 Co at 2.66 Å and 12 Zn at 3.06 to 3.20 Å", "Co": "8 Zn (2 at 2.34, 4 at 2.48 and 2 at 2.60 Å) and 1 Y at 2.66 Å", "Zn1": "2 Co at 2.34 Å (180° apart), 8 Zn (4 at 2.71 and 4 at 2.87 Å) and 2 Y at 3.20 Å [cuboctahedron]", "Zn2": "2 Co at 2.60 Å, 8 Zn (2 at 2.69, 4 at 2.71 and 2 at 2.91 Å) and 2 Y at 3.06 Å [distorted cuboctahedron]", "Zn3": "2 Co at 2.48 Å, 6 Zn at 2.69 to 2.91 Å and 4 Y (2 at 3.09 and 2 at 3.16 Å)"}, "shortest_distances_of_other_pairs_Å": {"Y–Y": 3.94, "Co–Co": 3.94}, "lowest_mixture_of_other_formulas": [{"formula": "Y3Zn11", "space_group": "Immm", "share_of_atoms": 0.583, "formation_energy_eV_per_atom": -0.381, "structure_is_from": "the Materials Project"}, {"formula": "YZn5", "space_group": "P6/mmm", "share_of_atoms": 0.25, "formation_energy_eV_per_atom": -0.345, "structure_is_from": "the Materials Project"}, {"formula": "Co", "share_of_atoms": 0.167}], "energy_above_that_mixture_meV_per_atom": 100}, "structure": {"cell": {"a": 7.382, "b": 3.937, "c": 6.697}, "sites": [["Y", "2e", 0.25, 0, 0.3895], ["Co", "2e", 0.25, 0, 0.7859], ["Zn", "2a", 0, 0, 0], ["Zn", "2f", 0.25, 0.5, 0.0404], ["Zn", "4j", 0.063, 0.5, 0.6963]], "relaxed_in": "r²SCAN", "before_relaxation": {"source": "a calculated one from the Alexandria database", "space_group": "Pmma", "cell": {"a": 7.513, "b": 3.956, "c": 6.739}, "sites": [["Y", "2e", 0.25, 0, 0.3916], ["Co", "2e", 0.25, 0, 0.7868], ["Zn", "2a", 0, 0, 0], ["Zn", "2f", 0.25, 0.5, 0.0408], ["Zn", "4j", 0.0611, 0.5, 0.6937]]}}, "notes_on_the_results": {"notes": ["Only some starts reach its moments, and DFT often gives such a metal moments that the real one lacks, so this one's may not be real."]}, "run_times": {"relaxation_and_ground_state": ["The learned potential PET-OMat, first guess at the structure, which DFT may not use (12 atoms): 12 s on 4 vCPUs (AMD EPYC).", "r²SCAN single point, 8 runs (12 atoms): from 14 s (224 k-points, light settings) to 25 s (450 k-points) on 4 vCPUs (AMD EPYC), summing to 2.4 min.", "r²SCAN single point, 17 runs: from 12 s (12 atoms, 224 k-points, spin-polarised, light settings) to 51 s (24 atoms, 240 k-points, spin-polarised) on 16 vCPUs (AMD EPYC), summing to 7.1 min.", "r²SCAN relaxation, 5 runs (spin-polarised): from 25 s (12 atoms, 224 k-points, 5 steps) to 50 s (24 atoms, 5×5×5 k-mesh, 6 steps) on 16 vCPUs (AMD EPYC), summing to 2.8 min.", "r²SCAN single point with band energies (24 atoms, 240 k-points, bands at 194 k-points, spin-polarised): 2.0 min on 16 vCPUs (AMD EPYC).", "Together these used 3.4 vCPU-hours."]}}